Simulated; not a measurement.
{"formula": "La3CuAu2In3", "space_group": "P-62m", "property": "relaxed structure and formation energy", "method": {"name": "r²SCAN", "program": "our DFT code", "known_error": "On alloys and other crystals with few anions or none in our tests, it missed measured formation enthalpies by 0.05 eV per atom and volumes by 1.5% on average. Its competing phases and elements may have used any of our builds. Put on one zero, their energies agreed within 0.13 meV per atom in nine of ten, but about one magnetic run in fifty ended in another state."}, "notes": ["A learned potential took the relaxation's first steps, and DFT finished it. No distortion of lower symmetry was looked for, except any that an order of spins or orbitals brings, so the crystal may be unstable against one.", "The values with spin–orbit coupling rest on a further run, with no atom moved. All the others leave it out. In our tests on six compounds, our DFT code and VASP differed by 0.01 eV per atom on average in the coupling's effect on the formation energy.", "The hull is built from a list of measured and predicted phases of these elements, in the same method. Most of those were relaxed by a learned potential and then loosely by DFT, which in a few left the potential's cell as it was.", "In our tests the cohesive energies of 22 transition metals missed by 0.4 eV per atom on average, and a compound carries its elements' errors in proportion.", "The states at the Fermi level are averaged over about 0.1 eV.", "The formation energy is relative to double hcp La, fcc Cu, fcc Au and tetragonal In.", "Our list of phases has no other structure of this formula, so none was compared."], "values": {"formation_energy_eV_per_atom": -0.756, "energy_above_hull_meV_per_atom": 0, "cohesive_energy_eV_per_atom": 4.06, "band_gap_eV": 0.0, "states_at_fermi_level_per_eV_per_atom": 0.48, "unenhanced_sommerfeld_coefficient_mJ_per_K2_per_mol_of_atoms": 1.14, "density_g_per_cm3": 9.04, "volume_Å3_per_atom": 24.86, "magnetic_order": "none", "formation_energy_with_spin_orbit_eV_per_atom": -0.772, "band_gap_with_spin_orbit_eV": 0.0, "states_at_fermi_level_with_spin_orbit_per_eV_per_atom": 0.48, "dimensions_of_bonding": 3, "is_polar": false, "nearest_neighbours_Å": {"Cu–In": 2.79, "Au–In": 3.08, "La–Au": 3.16}, "neighbours": {"La": "4 Au at 3.16 Å, 1 Cu at 3.24 Å and 6 In (2 at 3.47 and 4 at 3.51 Å)", "Cu": "6 In at 2.79 Å and 3 La at 3.24 Å", "Au": "3 In at 3.08 Å and 6 La at 3.16 Å", "In": "2 Cu at 2.79 Å (98° apart), 2 Au at 3.08 Å, 2 In at 3.18 Å and 6 La (2 at 3.47 and 4 at 3.51 Å)"}, "lowest_mixture_of_other_formulas": [{"formula": "LaAuIn", "space_group": "P-62m", "share_of_atoms": 0.311, "formation_energy_eV_per_atom": -0.866, "structure_is_from": "the Materials Project"}, {"formula": "La2Au2In", "space_group": "P4/mbm", "share_of_atoms": 0.296, "formation_energy_eV_per_atom": -0.899, "structure_is_by_analogy": true}, {"formula": "La3In5", "space_group": "Cmcm", "share_of_atoms": 0.237, "formation_energy_eV_per_atom": -0.686, "structure_is_by_analogy": true}, {"formula": "LaCu5In", "space_group": "Pnnm", "share_of_atoms": 0.156, "formation_energy_eV_per_atom": -0.233, "structure_is_from": "the Materials Project"}], "energy_above_that_mixture_meV_per_atom": -22}, "structure": {"cell": {"a": 7.848, "c": 4.194}, "sites": [["La", "3f", 0.4131, 0, 0], ["Cu", "1a", 0, 0, 0], ["Au", "2d", "1/3", "2/3", 0.5], ["In", "3g", 0.766, 0, 0.5]], "relaxed_in": "r²SCAN", "before_relaxation": {"source": "a guess, made by putting other elements into another crystal's structure, and relaxing or resizing it with learned potentials", "space_group": "P-62m", "cell": {"a": 7.854, "c": 4.194}, "sites": [["La", "3f", 0.407, 0, 0], ["Cu", "1a", 0, 0, 0], ["Au", "2d", "1/3", "2/3", 0.5], ["In", "3g", 0.7668, 0, 0.5]]}}, "notes_on_the_results": {"notes": ["The relaxed crystal is itself among the listed phases, one built by analogy with a form of La₃Pd₂CuIn₃.", "No lower state came from starting with parallel or opposed spins."]}, "run_times": {"relaxation_and_ground_state": ["The learned potential PET-MAD, first guess at the structure, which DFT may not use (9 atoms): 15 s on 4 vCPUs (AMD EPYC).", "Our DFT code, r²SCAN single point, 10 runs (9 atoms): from 15 s (225 k-points, light settings) to 47 s (225 k-points, spin-polarised, light settings) on 4 vCPUs (AMD EPYC), summing to 4.1 min.", "Our DFT code, r²SCAN single point, 4 runs (18 atoms, spin-polarised, light settings): from 18 s (5×5×5 k-mesh) to 41 s (162 k-points) on 16 vCPUs (AMD EPYC), summing to 2.2 min.", "Our DFT code, r²SCAN relaxation (9 atoms, 225 k-points, 4 steps): 25 s on 4 vCPUs (AMD EPYC).", "Our DFT code, r²SCAN single point with band energies (9 atoms, 250 k-points, bands at 120 k-points): 17 s on 16 vCPUs (AMD EPYC).", "Our DFT code, r²SCAN single point with density of states (9 atoms, 112 k-points, 896-point k-mesh for the density of states): 27 s on 4 vCPUs (AMD EPYC).", "Our DFT code, r²SCAN+SOC single point with density of states (9 atoms, 112 k-points, 896-point k-mesh for the density of states): 30 s on 16 vCPUs (AMD EPYC).", "Together these used 68 vCPU-minutes."]}}